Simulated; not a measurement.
{"formula": "NiIn", "space_group": "P6/mmm", "property": "phonon-limited electrical resistivity", "method": {"name": "Harmonic phonons and their coupling to the electrons by linear response in r²SCAN, without spin–orbit coupling, and then the Boltzmann equation, whose result our own script scales to the converged plasma energy", "program": "dft", "known_error": "In our tests it gave 0.35 to 1.6 times the measured resistivities of 37 compounds, and typically 0.85 times."}, "notes": ["The mesh of phonons stands for a supercell 13 Å wide. The electrons' smearing of 0.4 eV, with which the phonons were calculated, can hide a weak charge-density wave. For the sums over the Fermi surface, the phonons and their coupling were interpolated onto a much denser mesh.", "The resistivity that is given without an axis is the inverse of the conductivity's mean over directions, the mean free path is a mean too, and the plasma energy a root mean square.", "In our tests on 20 superconductors, λ in r²SCAN was typically 1.5 times the value inferred from experiment."], "caution": "Some of these results are doubtful; see the notes after them.", "structure": {"cell": {"a": 5.218, "c": 4.331}, "sites": [["Ni", "3f", 0.5, 0, 0], ["In", "1a", 0, 0, 0], ["In", "2d", "1/3", "2/3", 0.5]], "relaxed_in": "r²SCAN", "starting_structure": "a calculated one from the Materials Project"}, "values": {"resistivity_300K_microohm_cm": 8.2, "resistivity_by_axis_300K_microohm_cm": {"a": 25, "c": 3.5}, "resistivity_rise_300K_percent_per_K": 0.36, "resistivity_77K_microohm_cm": 1.3, "resistivity_of_8nm_wire_along_best_of_three_axes_300K_microohm_cm": 8.4, "current_weighted_mean_free_path_300K_nm": 17, "drude_lifetime_300K_fs": 22, "electronic_thermal_conductivity_by_wiedemann_franz_300K_W_per_m_K": 89, "plasma_energy_eV": 5.2, "plasma_energy_by_axis_eV": {"a": 3.0, "c": 7.9}, "root_mean_square_fermi_speed_1e6_m_per_s": 0.65, "states_of_both_spins_at_fermi_level_per_eV_per_atom": 0.41, "electron_phonon_coupling_lambda": 0.18, "transport_electron_phonon_coupling": 0.19, "phonon_energy_below_which_half_of_the_transport_coupling_lies_meV": 16, "phonon_energy_below_which_half_of_the_resistivity_at_77K_lies_meV": 14}, "ground_state": {"method": "r²SCAN", "program": "dft", "energy_above_hull_meV_per_atom": 0, "magnetic_order": "none"}, "notes_on_the_results": {"notes": ["In μΩ cm, the resistivity is 1207 times the transport coupling, λ_tr, over the square of the plasma energy in eV, times 0.96 for how fully 300 K excites the phonons, and times 0.97 for the rest: the current favours the states that scatter least, and the bands change within kT of the Fermi level. The rise with temperature and the value at 77 K are by Ziman's formula, which at 77 K lay 10 to 80% above the full Boltzmann equation in our tests.", "The wire is a square one along c, the best of three directions at right angles, whose walls scatter every electron diffusely. Wires in other directions may differ: in our two tests on cubic metals, they gave up to 7% more in NiAl, and about twice as much in ReO₃.", "The mean free path isn't scaled to the converged plasma energy, and its convergence with the mesh for the Fermi surface wasn't checked. With an eighth of the points on the mesh for the Fermi surface, the resistivity comes out 2% lower, and changes by up to 5% along single directions, and the wire's differs by 5%. That is usually mostly the coarser mesh's own error, and no error bar. The full mesh's density of states is within 3% of the converged one. The phonons' own mesh wasn't refined. The phonons were calculated directly at none of the wavevectors that would double the primitive cell, so an instability there could be missed.", "The remaining notes are on the crystal's structure and ground state.", "Learned potentials relaxed some other structures of this formula and put them higher, and DFT didn't calculate them, so one may still be lower."]}, "run_times": {"this_property": ["r²SCAN single point, 2 runs (6 atoms): 6 s (150 k-points) and 8 s (1,200 k-points) on 4 vCPUs.", "r²SCAN relaxation (6 atoms, 441 k-points, 4 steps): 9 s on 4 vCPUs (AMD EPYC).", "r²SCAN DFPT electron–phonon coupling with its ground state, Boltzmann resistivity and Eliashberg equations (6 atoms, 9×9×9 k-mesh, 3×3×3 q-mesh, 20×20×20 fine k- and q-mesh): 30 min on 60 vCPUs (AMD EPYC).", "Together these used 30 vCPU-hours."]}}